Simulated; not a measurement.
{"property": "charge levels of a point defect", "host": "zinc-blende CdTe", "formula": "CdTe", "space_group": "F-43m", "defect": "P on a site of Te", "symbol": "P_Te", "method": "The defects' values and the gaps are calculated by DFT, and not measured. The main ones are the hybrid HSE06's, with r²SCAN's beside them where those were obtained. The program is the DFT code (and for some runs version 0.2.0), a plane-wave PAW code, at 420 eV, with one mean-value k-point in each supercell. In every functional the cell is held at r²SCAN's lattice, and the host's sites and the distances between them are r²SCAN's. At each charge r²SCAN relaxed many starts in the small cell (sites, bonds made or broken, spins and random moves), and the best of those in the main cell. HSE06 then relaxed the best few at the charges that might be stable, with further starts where a carrier might settle on one atom. Charged cells have Kumagai and Oba's correction (Phys. Rev. B 89, 195205), by our own code, with the static permittivity. Band edges are the perfect crystal's in the same functional, a hybrid's from a coarse mesh plus r²SCAN's change to a fine one, and they aren't shifted to the measured gap. As a check of the size, r²SCAN's lowest structures were relaxed again in the large cell. There is no spin–orbit coupling, dispersion term or vibrational energy. Each run's spin is collinear and fixed. Open shells with no net spin were tried only on dangling bonds in a covalent crystal, or where some moments had turned over by themselves. Holes on separate anions were mostly tried only with parallel spins, so their net spin is undecided.", "known_error": "Against 60 measured levels of pairs, most of them in Si and none a deep one in an oxide, this method's HSE06 missed by 0.09 eV on average and by at most 0.42, so close levels or spins may be in the wrong order, and 14 of the 60 came out metastable or at or beyond a band's edge. Against 18 measured binding energies HSE06 missed by 0.21 eV on average and by at most 0.74, nearly always binding too strongly. Other functionals' values weren't checked against measurements. Levels in wide-gap oxides and nitrides are probably less sure, since they move with the share of exact exchange. The large cell moved about 95% of r²SCAN's levels and bindings by 0.09 eV or less, though it tends to move a layered host's further. Searching 61 defects again, with three times the random moves, found a lower state in HSE06 for 5 of them, by 0.2 to 0.5 eV, and at 7 of 183 stable charges.", "definitions": "Each charge has the lowest sites, shape and spin that were found for it, so a level may join states on unlike sites. Levels are thermodynamic. Stable charges, structures and unlabelled values are HSE06's. A level at or just beyond an edge is of a localised state, and may lie inside the real gap, above all where HSE06's is too narrow. Another functional's values are for the same charges, from its own valence band, and may lie outside its own gap. They're left out where no such state was obtained in it, or its lowest isn't counted. A state isn't counted if a carrier has over 30% of its weight spread on the far half of the atoms, so shallow, hydrogen-like levels are missing, and such a donor or acceptor shows as charged across the gap. Nor is one in which the host breaks down at an extreme charge, by joining its anions with more holes than the parts bring or by further atoms leaving their sites, though most that have a milder charge's shape do count, as do most pairs with v_O at +2. Such states weren't searched in full. A state's energy is its cell's less the perfect cell's, with its electrons exchanged at the valence band's top and no reservoir for its atoms. Its nearest atoms are in Å from its middle. An atom's moment is the spin in its share of the cell, which can be a neighbour's dangling bond's. A small v is a vacancy.", "notes_with_values_in_HSE06_unless_they_name_another_method": ["Some of these results are doubtful; see the notes after them."], "band_gap_eV": {"HSE06": 1.51, "r2SCAN": 1.17}, "stable_charges_in_HSE06": [1, -1], "charge_transition_levels": [{"transition": "(+1/-1)", "above_valence_band_eV": {"HSE06": 0.13}, "below_conduction_band_in_HSE06_eV": 1.38}], "states": [{"method": "HSE06", "charge": 3, "stable_for_fermi_levels_eV": null, "net_spin_μB": 0, "structure": "One P lies between the sites, with 2 Cd at 2.52 to 3.24 Å and 2 Te at 2.53 to 2.56 Å. A 4-fold site of Te is empty, 2.96 Å from the P. Of the host's other atoms, these have drawn apart: Te–Cd from 2.84 to 4.41 Å.", "energy_eV": {"HSE06": 6231.068}, "of_which_Kumagai_Oba_correction_eV": 0.721}, {"method": "HSE06", "charge": 1, "stable_for_fermi_levels_eV": [0.0, 0.13], "net_spin_μB": 0, "structure": "One P lies between the sites, with 3 Cd at 2.53 to 2.59 Å and 1 Te at 2.56 Å. One Te lies between the sites, with 1 P at 2.56 Å and 3 Cd at 2.89 to 3.05 Å. A 4-fold site of Te is empty, 3.57 Å from the P and 1.06 Å from the Te. A 4-fold site of Te is empty, 1.15 Å from the P and 3.67 Å from the Te. The two empty sites are 4.64 Å apart. Those two atoms are 2.56 Å apart.", "energy_eV": {"HSE06": 6230.203}, "of_which_Kumagai_Oba_correction_eV": 0.056, "nearest_atoms": ["P 0.89 -0.19 -0.89", "Te -0.92 -0.20 0.92", "Cd 0.38 2.24 -0.38", "Cd -0.05 -1.40 -2.97", "Cd 2.97 -1.40 0.05", "Cd 0.17 -1.63 3.18", "Cd -3.18 -1.63 -0.17", "Cd -3.60 2.21 3.60", "Cd 3.67 2.25 -3.68"]}, {"method": "HSE06", "charge": -1, "stable_for_fermi_levels_eV": [0.13, 1.51], "net_spin_μB": 0, "structure": "One P lies on a 4-fold site of Te, with 4 Cd at 2.51 Å.", "energy_eV": {"HSE06": 6230.469}, "of_which_Kumagai_Oba_correction_eV": 0.124, "nearest_atoms": ["P 0.00 0.00 0.00", "Cd -1.45 1.45 1.45", "Cd 1.45 -1.45 1.45", "Cd -1.45 -1.45 -1.45", "Cd 1.45 1.45 -1.45"]}], "search": {"charges_tried": [-3, -2, -1, 0, 1, 2, 3], "r2SCAN_relaxations_in_the_small_cell": 361, "r2SCAN_relaxations_in_the_main_cell": 23, "HSE06_relaxations": 8}, "host_crystal": {"lattice": "relaxed in r²SCAN", "primitive_cell_Å": ["3.2787 -3.2787 0.0000", "-3.2787 0.0000 -3.2787", "3.2787 3.2787 0.0000"], "atoms_Å": ["Cd 0.0000 0.0000 0.0000", "Te 1.6394 -1.6394 -1.6393"], "static_permittivity_in_r2SCAN_xx_yy_zz": [10.7, 10.7, 10.7], "supercells": {"small": {"atoms": 64, "nearest_image_Å": 13.1}, "main": {"atoms": 216, "nearest_image_Å": 19.7, "matrix": [[-3, -6, -3], [-3, 0, 3], [-3, 0, -3]], "k_point": [0.23, -0.23, -0.25]}, "large": {"atoms": 304, "nearest_image_Å": 24.1}}}, "notes_on_the_results": {"notes_with_values_in_HSE06_unless_they_name_another_method": ["P_Te(+1) has more of the host's atoms off their sites than at -1, so its further carriers may be held by the rearranged host as much as by the defect.", "For P_Te(0), 4 of 4 relaxations in HSE06 gave no result, so a lower state may be missing."]}, "run_times": ["search of many r²SCAN relaxations, four at a time, in the small cell, 7 runs (64 atoms): 1,805 to 5,165 s each on 16 vCPUs (AMD EPYC).", "r²SCAN relaxation, in the main cell, 24 runs: 7 to 66 s each on one H100.", "HSE06 band edges, in the primitive cell (2 atoms): 16 s on 32 vCPUs (AMD EPYC).", "r²SCAN band edges, in the primitive cell, 2 runs (2 atoms): 8 to 29 s each on 32 vCPUs (AMD EPYC).", "HSE06 relaxation, in the main cell, 5 runs: 29 to 42 s each on one H100.", "HSE06 relaxation, in the main cell, which ended unfinished, 4 runs: 209 to 260 s each on 16 vCPUs (AMD EPYC).", "HSE06 run in the DFT code that was repeated with more memory, which ended unfinished, 4 runs: 621 to 2,086 s each on 60 vCPUs (AMD EPYC).", "r²SCAN relaxation, in the large cell, 4 runs: 12 to 24 s each on one H100."]}